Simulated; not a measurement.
{"formula": "Fe", "space_group": "P6/mmm", "property": "magnetic ground state among collinear orders", "method": {"name": "r²SCAN", "program": "dft", "known_error": "On metals of V to Ni other than oxides and halides in our tests, it told rightly whether a magnet has a net moment or is an antiferromagnet in 82 of 96, made strong magnets' net moments 14% too large on average, and gave moments to 13 of 22 that have no magnetic order. Its competing phases and elements may have used any of our builds. Put on one zero, their energies agreed within 0.13 meV per atom in nine of ten, but about one magnetic run in fifty ended in another state."}, "notes": ["The moments are spins alone, and a site's is that within a sphere whose radius is about 0.4 of its atom's shortest bond.", "A label such as Fe1 counts that element's sites, in the structure's order.", "Moments that are too large can reverse the polarisation's sign, as they do in iron.", "In our tests r²SCAN made most magnetic metals' net moments too large, a few by over half. A weak moment can be several times too large, and even a large one may not be real."], "caution": "Some of these results are doubtful; see the notes after them.", "structure": {"cell": {"a": 4.209, "c": 2.4}, "sites": [["Fe", "1a", 0, 0, 0], ["Fe", "2d", "1/3", "2/3", 0.5]], "relaxed_in": "r²SCAN", "starting_structure": "a calculated one from the Alexandria database"}, "values": {"magnetic_order": "ferromagnetic", "kind_of_order_is_decided_in_this_method": true, "net_moment_μB_per_formula_unit": 2.81, "magnetisation_T": 2.67, "site_moments_μB": {"Fe1": 2.94, "Fe2": 2.9}, "spin_polarisation_at_fermi_level_percent": -59, "list_of_orders": [{"order": "parallel spins", "energy_meV_per_magnetic_atom": 0}, {"order": "spins opposed in none of the Fe1–Fe1 pairs at 2.40 Å, 1/3 of the Fe2–Fe2 pairs at 2.43 Å and 1/3 of the Fe1–Fe2 pairs at 2.71 Å", "energy_meV_per_magnetic_atom": 141}, {"order": "spins opposed in none of the Fe1–Fe1 pairs at 2.40 Å, 2/3 of the Fe2–Fe2 pairs at 2.43 Å and 1/3 of the Fe1–Fe2 pairs at 2.71 Å", "energy_meV_per_magnetic_atom": 182}, {"order": "spins opposed in all of the Fe1–Fe1 pairs at 2.40 Å, all of the Fe2–Fe2 pairs at 2.43 Å and half of the Fe1–Fe2 pairs at 2.71 Å", "energy_meV_per_magnetic_atom": 395}]}, "measured": ["Measured on Fe (Im-3m): saturation magnetisation 2.15 T (0.01% C).", "Measured on Fe (bcc, Im-3m): saturation magnetisation 2.14 T.", "Measured on Fe (Im-3m): saturation magnetisation 2.14 T (290 K).", "Measured on Fe (α, bcc): saturation moment per atom 2.2 μB (low temperature).", "Measured on Fe (Im-3m): saturation moment per atom 2.22 μB (magnetization).", "Measured on Fe (Im-3m): saturation moment per atom 2.22 μB (from saturation magnetisation)."], "ground_state": {"method": "r²SCAN", "program": "dft", "energy_above_hull_meV_per_atom": 144}, "notes_on_the_results": {"notes": ["By their coarse meshes of k-points, the list's energies can be several meV off.", "The polarisation is averaged over about 0.1 eV, and is negative since it favours the minority spin.", "Another structure of this formula, a measured one (COD 9006587) in space group Im-3m, lies 144 meV per atom below the crystal.", "This is the lowest state found from ten collinear starts. The list's distances and energies, per Fe, are from rougher runs with fewer k-points, on the structure relaxed from parallel spins. With the two compared states relaxed and with the full k-points, the best other state of short period (spins opposed in none of the Fe1–Fe1 pairs at 2.40 Å, 2/3 of Fe2–Fe2 at 2.43 Å and 1/3 of Fe1–Fe2 at 2.71 Å) lies 146 meV per Fe higher. An order that turns over less often, as with two layers up and two down, or unevenly, as with one spin in four, lies closer to parallel spins, at +128 meV per Fe with the full k-points, but isn't counted as the best other state. The list leaves out further states, from +248 up."]}}